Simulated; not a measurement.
{"formula": "Nb3SBr7", "space_group": "P3m1", "property": "point defect", "of": {"defect": "Br vacancy", "site": ["Br", "3d", 0.5017, 0.4983, 0.2283]}, "method": {"name": "r²SCAN+rVV10 supercell at one k-point, searched from several starting structures in PBEsol, corrected for its size, and set against HSE06's band edges", "program": "VASP 6.6.1, with our DFT code for the band edges and the permittivity, and pydefect 0.10.1 for the correction", "known_error": "Seven anion vacancies' levels were 0.6 eV from measured ones on average; formation energies were 0.5 eV off for Schottky and Frenkel pairs, nearly all in halides, and a like calculation of neutral oxygen vacancies was 0.8 eV off."}, "notes": ["Charges from +3 to −1 were calculated, in a supercell of 55 atoms whose images lie 9.5 Å apart. There, at one mean-value k-point, away from Γ, VASP relaxed 16 defect structures with PBEsol, and then, with r²SCAN+rVV10, the best at each charge that the defect held. A relaxation stops, often at its first step in the second functional, once it is predicted to gain under 4 meV more in the first or 8 meV in the second, and that gain is counted. One that runs out of steps may have up to 50 meV left. The size correction (after Kumagai and Oba) uses a static permittivity of 5.2 to 9.4 by axis. Of three sites it is on the one that is lowest at a charge of +1, by 0.46 and 1.00 eV in PBEsol. Its other charges were started only there, and on another site its levels may differ.", "Br₂ is taken as no richer than at 1000 K and 1 bar, and all else is at 0 K.", "Each charge's spin was chosen at a k-point that splits degenerate levels, and in PBEsol unless another came close there, so a higher one may be the true one."], "caution": "The crystal's structure or ground state is in some doubt; see the notes after the results.", "values": {"host_band_gap_eV": 1.6, "stable_charges": [1, -1], "further_charges_may_be_stable": true, "transition_levels": [{"charges": "+1/-1", "above_valence_band_eV": 1.34, "below_conduction_band_eV": 0.27}], "formation_energy_with_fermi_level_at_valence_band_top_eV": {"+1": 0.48, "0": 1.83, "-1": 3.16}, "formation_energy_with_fermi_level_in_mid_gap_eV": 1.28, "growth_for_these_energies": {"favours_the_defect": "most", "chemical_potentials_from_elements_at_0_K_eV": {"Br": -1.51}, "in_equilibrium_with": ["solid Nb₃Br₈ from the Materials Project", "solid Nb₁₄S₅ from the Materials Project"]}, "opposite_growth": {"chemical_potentials_from_elements_at_0_K_eV": {"Br": -1.08}, "in_equilibrium_with": ["Br₂ gas at 1000 K and 1 bar"], "adds_to_formation_energy_eV": 0.43}, "unpaired_electrons": {"+1": 0, "-1": 2}}, "structure": {"cell": {"a": 7.114, "c": 6.32}, "sites": [["Nb", "3d", 0.1347, 0.8653, 0], ["S", "1a", 0, 0, 0.2729], ["Br", "1b", "1/3", "2/3", 0.7775], ["Br", "3d", 0.5017, 0.4983, 0.2283], ["Br", "3d", 0.8308, 0.1692, 0.7324]], "relaxed_in": "r²SCAN+rVV10", "starting_structure": "a calculated one from the Materials Project"}, "ground_state": {"method": "r²SCAN+rVV10", "program": "our DFT code", "energy_above_hull_meV_per_atom": 0, "magnetic_order": "none"}, "notes_on_the_results": {"notes": ["Aligned by the mean electrostatic potential, HSE06's valence-band top lies 0.35 eV below r²SCAN+rVV10's, and its conduction-band bottom 0.31 eV above r²SCAN+rVV10's, whose gap is 0.94 eV with the supercell's settings. Unless it is said below, a deep level stays put while those edges move, so its depth changes by that edge's shift.", "The level (+1/−1) takes more than one electron at once, but there the charge 0 lies 0.01 eV higher, so near that a negative U isn't shown. At a charge of −1 the electron has a wide orbital made of the band's own states, so that electron's energy is counted from the conduction-band bottom, and moves with it from r²SCAN to HSE06.", "At a charge of +1, its 2 nearest Nb (at first 2.70 Å away) move about 0.2 Å outwards. At a charge of −1, with two unpaired electrons and 66% of the atoms' spin on six Nb, its 2 nearest Nb (at first 2.70 Å away) move about 0.15 Å outwards.", "The following capture's numbers are only for information, and aren't settled, since a carrier has a wide orbital, which so small a cell confines. At a charge of −1 the defect can capture a hole from the valence-band top, which frees 1.33 eV. The atoms then move, by 1.3 amu^½ Å in mass-weighted distance, and give 0.07 eV to phonons, so the emission peaks at 1.25 eV. Of that relaxation, 0.03 eV is the correction for the cell's size, mostly for the ions' polarisation beyond it. The motion and its forces are only those within the cell. They relax too little within the cell for the phonons' energy to be told from noise, but by a classical estimate the band is 0.14 eV wide at half its height at 300 K. As it came, that energy is 26 meV, for a Huang–Rhys factor of 2.7, which is only for information. The two states' parabolas cross 5.5 eV up, which is the classical barrier to capture without light. Any error in HSE06's gap passes into these energies. This capture is at the level (0/−1), 1.33 eV above the valence-band top and 0.28 eV below the conduction-band bottom. That isn't among the levels above, since the state at a charge of 0 misses being stable by 0.01 eV where it comes nearest. In that state, with one unpaired electron and 61% of the atoms' spin on six Nb, its 2 nearest Nb (at first 2.70 Å away) move about 0.2 Å outwards.", "The remaining notes are on the crystal's structure and ground state.", "At its size, the gap in r²SCAN+rVV10 is typically 20 to 40% too narrow, by our tests, and can be under half the real one."]}, "run_times": {"this_property": ["Our DFT code, r²SCAN single point, 2 runs (11 atoms): 9 s (48 k-points) and 15 s (162 k-points) on 4 vCPUs (AMD EPYC).", "Our DFT code, r²SCAN single point with band energies (11 atoms, 5×5×5 k-mesh, bands at 75 k-points): 10 s on 16 vCPUs (AMD EPYC).", "Our DFT code, r²SCAN single point with band energies (11 atoms, 5×5×5 k-mesh, bands at 29 k-points): 16 s on 4 vCPUs (AMD EPYC).", "Our DFT code, HSE06 single point with band energies (11 atoms, 80 k-points, bands at 1 k-point): 41 s on 16 vCPUs (AMD EPYC).", "Our DFT code, r²SCAN single point with band energies (11 atoms, 80 k-points, bands at 4 k-points): 9 s on 4 vCPUs (AMD EPYC).", "Our DFT code, r²SCAN DFPT Γ-point phonons, permittivity and Born charges with their ground state (11 atoms, 5×5×5 k-mesh, further k-points of its own for the field's response): 40 s on 16 vCPUs (AMD EPYC).", "pydefect, finite-size charge corrections, 18 runs: 2 to 3 s each on 4 vCPUs (AMD EPYC), summing to 44 s.", "Its runs, timed or not, include those on the perfect crystal, and any on an element, but not those behind its hull of competing phases."]}}